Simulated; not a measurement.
{"formula": "VP3O9", "space_group": "Cc", "property": "pair of antisites", "of": {"defect": "O and P on each other's sites", "charge": 0}, "method": {"name": "r²SCAN+U (U = 1 eV on V) supercell, relaxed in a fixed cell", "program": "dft", "known_error": "It wasn't checked against measurement; in our tests larger cells changed it by up to 0.52 eV, and may change it by more where the two atoms aren't neighbours or leave their sites."}, "notes": ["Only the neutral defect was calculated, though in a crystal with a gap a charged one may cost less.", "An element's sites are numbered in the order in which the structure lists them.", "The remaining notes are on the crystal's structure and ground state.", "In our tests on oxides, the gap in r²SCAN with a U missed measured ones by 0.5 eV on average, and was about as often too wide as too narrow.", "r²SCAN+U can choose the wrong magnetic order, or give one to a crystal that really has none."], "caution": "Some of these results are doubtful; see the notes after them.", "values": {"energy_to_exchange_two_nearby_atoms_eV": null}, "structure": {"cell": {"a": 13.242, "b": 19.169, "c": 9.473, "beta": 127.19}, "sites": [["V", "4a", 0, 0.0796, 0], ["V", "4a", 0.0034, 0.4116, 0.0035], ["V", "4a", 0.4812, 0.2553, 0.9666], ["P", "4a", 0.1287, 0.1958, 0.303], ["P", "4a", 0.1294, 0.1365, 0.8091], ["P", "4a", 0.146, 0.4728, 0.8382], ["P", "4a", 0.2253, 0.3552, 0.7098], ["P", "4a", 0.2529, 0.3135, 0.2546], ["P", "4a", 0.2653, 0.0197, 0.7743], ["P", "4a", 0.348, 0.1369, 0.6541], ["P", "4a", 0.3522, 0.1978, 0.1529], ["P", "4a", 0.3651, 0.4691, 0.6807], ["O", "4a", 0.0179, 0.214, 0.2987], ["O", "4a", 0.0283, 0.1094, 0.818], ["O", "4a", 0.0476, 0.4644, 0.8666], ["O", "4a", 0.0914, 0.1703, 0.6419], ["O", "4a", 0.0987, 0.163, 0.1381], ["O", "4a", 0.1295, 0.4695, 0.2211], ["O", "4a", 0.1288, 0.3086, 0.5641], ["O", "4a", 0.1343, 0.3374, 0.083], ["O", "4a", 0.1534, 0.0183, 0.1232], ["O", "4a", 0.1548, 0.4007, 0.7652], ["O", "4a", 0.22, 0.2609, 0.3525], ["O", "4a", 0.2177, 0.1445, 0.4625], ["O", "4a", 0.2171, 0.1897, 0.9669], ["O", "4a", 0.2282, 0.076, 0.8579], ["O", "4a", 0.2639, 0.4083, 0.6202], ["O", "4a", 0.2824, 0.4761, 0.0251], ["O", "4a", 0.3285, 0.0616, 0.7017], ["O", "4a", 0.3343, 0.2702, 0.2151], ["O", "4a", 0.3403, 0.3667, 0.3878], ["O", "4a", 0.34, 0.324, 0.873], ["O", "4a", 0.3565, 0.1887, 0.7781], ["O", "4a", 0.3678, 0.0209, 0.4307], ["O", "4a", 0.374, 0.1422, 0.278], ["O", "4a", 0.3978, 0.499, 0.8497], ["O", "4a", 0.4524, 0.2095, 0.1293], ["O", "4a", 0.4557, 0.1355, 0.6435], ["O", "4a", 0.4736, 0.4459, 0.6845]], "relaxed_in": "r²SCAN+U (U = 1 eV on V)", "starting_structure": "a measured one from the Crystallography Open Database"}, "ground_state": {"method": "r²SCAN+U", "program": "dft", "energy_above_hull_meV_per_atom": 0, "magnetic_order": "ferromagnetic", "kind_of_order_is_decided_in_this_method": false}, "notes_on_the_results": {"notes": ["Those differ slightly, which adds to the error of any difference between the runs, and can by itself fail a check.", "Its energy isn't settled. Of the 26 atoms over 5.0 Å away, it moves 1 by more than the 0.5 Å that is allowed. The largest such move is O's 0.66 Å, so the supercell may be too small for it, or the crystal unstable. A pair that lies 4.33 eV above the cheapest fails a check. Of the 11 atoms over 5.1 Å away, it moves 2 by more than the 0.5 Å that is allowed. The largest such move is O's 0.65 Å, so the supercell may be too small for it, or the crystal unstable. It changes how the orbitals are filled over 5.1 Å away, so the supercell has left the crystal's state. In a supercell of 78 atoms that repeats every 9.5 Å, the calculation gave 6.09 eV for the exchange of O23–P8 (1.49 Å). A lone swap's energy in this crystal may be very different, so nothing here counts as a value. A learned potential (PET-OMat) gave DFT its first guess. O14–P6 (1.58 Å), O9–P6 (1.49 Å), O15–P4 (1.59 Å), O16–P3 (1.59 Å), O8–P5 (1.49 Å), O13–P8 (1.59 Å), O21–P7 (1.49 Å), O27–P9 (1.48 Å), O25–P8 (1.49 Å), O6–P3 (1.49 Å), O4–P2 (1.49 Å), O27–P2 (4.01 Å), O18–P8 (1.58 Å), O3–P3 (1.49 Å), O10–P3 (1.58 Å), O22–P6 (1.49 Å), O20–P4 (1.49 Å), O24–P9 (1.50 Å), O5–P1 (1.50 Å), O19–P5 (1.49 Å), O26–P7 (1.49 Å), O7–P4 (1.48 Å), O13–P2 (1.59 Å), O11–P5 (1.60 Å), O2–P2 (1.48 Å), O21–P2 (3.35 Å), O5–P5 (3.78 Å), O1–P5 (4.16 Å), O25–P2 (3.50 Å), O1–P9 (3.86 Å), O9–P2 (3.56 Å), O21–P4 (3.50 Å), O3–P4 (4.34 Å) and O19–P9 (3.83 Å) don't count, since on relaxing one of the two atoms goes back to its own site. But the exchange of O14–P6 (1.58 Å) then leaves another defect, with an atom of P 1.4 Å from the nearest P site. That takes only about 3.6 eV, on the relaxation's k-points and with no further check, so the crystal may disorder more easily than its swap suggests.", "The remaining notes are on the crystal's structure and ground state.", "The magnetic order is undecided, since the lowest states are too close to rank with confidence."]}, "run_times": {"this_property": ["The learned potential PET-OMat, relaxations of a supercell with an antisite pair, 2 runs (78 atoms): 12 min (82 defect positions) and 37 min (344 defect positions) on 16 vCPUs (AMD EPYC).", "r²SCAN+U relaxation in a fixed cell, 81 runs (78 atoms, 6 k-points, spin-polarised): from 1.7 min (12 steps) to 30 min (47 steps) on 16 vCPUs, summing to 12 h.", "r²SCAN+U single point, 7 runs (78 atoms, spin-polarised): from 39 s (16 k-points) to 90 s (6 k-points) on 16 vCPUs, summing to 8.0 min.", "r²SCAN+U relaxation in a fixed cell, unconverged, 3 runs (78 atoms, 6 k-points, spin-polarised): from 15 min (60 steps) to 21 min (62 steps) on 16 vCPUs (Intel Xeon), summing to 54 min.", "r²SCAN+U relaxation in a fixed cell (78 atoms, 6 k-points, spin-polarised, 28 steps): 46 min on 16 vCPUs (Intel Xeon).", "Together these used 239 vCPU-hours.", "Its runs, timed or not, include those on the perfect crystal."]}}